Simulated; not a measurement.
{"formula": "CaMoO4", "space_group": "I4_1/a", "property": "the elastic constants, and the bulk, shear and Young's moduli", "method": {"name": "small strains, starting from the crystal as relaxed in BLYP", "program": "our DFT code", "run_in": "BLYP", "as_run": ["Our DFT code strained the relaxed crystal, in BLYP."], "in_general": "The cell is strained slightly along each independent direction, its atoms are relaxed, and the elastic constants are read from the stresses, in the ground state's own method and magnetic order. The moduli are Hill's means for a dense polycrystal at 0 K. They say how a perfect crystal gives at first, and nothing of when it yields or breaks. Our DFT code, VASP or ABINIT gives the forces and stresses, and our own scripts fit the constants to them. Outside our DFT code they also relax the atoms, and they correct VASP's stress for its cutoff."}, "notes": ["Our DFT code strained the relaxed crystal, in BLYP."], "values": {"bulk_modulus_in_GPa": 69, "shear_modulus_in_GPa": 32, "Young's_modulus_in_GPa": 83}, "structure": {"origin_choice": 2, "cell": {"a": 5.34, "c": 11.723}, "sites": [["Ca", "4a", 0, 0.25, 0.125], ["Mo", "4b", 0, 0.25, 0.625], ["O", "16f", 0.1434, 0.0061, 0.7081]], "relaxed_in": "BLYP", "starting_structure": "a measured one from the Crystallography Open Database"}, "notes_on_the_results": {"notes": ["Elastic constants in GPa (atoms relaxed under strains of about 1%, x along a and y in the plane of a and b): C₁₁ = 122, C₁₂ = 45.3, C₁₃ = 45.7, C₃₃ = 104, C₄₄ = 28.6, C₆₆ = 34.1, C₁₆ = −6.2.", "A polycrystal, by Hill's mean: bulk modulus 68.8 GPa, shear modulus 31.9 GPa, Young's modulus 83.0 GPa, Poisson's ratio 0.30."]}, "run_times": {"this_calculation": ["Our DFT code, BLYP relaxation in a fixed cell for the elastic constants, 4 runs (12 atoms, 128 k-points): from 9 s (5 steps) to 18 s (6 steps) on 16 vCPUs (Intel Xeon), summing to 49 s.", "Our DFT code, BLYP relaxation in a fixed cell for the elastic constants (12 atoms, 128 k-points, 1 step): 9 s on 4 vCPUs (Intel Xeon).", "Together these used 14 vCPU-minutes."]}}